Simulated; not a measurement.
{"stack_from_the_bottom_up": "Cu(001) | Al-terminated Al3Sc(001)", "subject": "The electrical resistance and the adhesion of a clean, sharp join of two conductors, as at the floor of a via in a chip's wiring.", "series": ["Sharp joins of Al3Sc and Cu (what changes is their faces or their orientation, and with those the strains of the match)", "Sharp joins with Cu(001) (what changes is the other conductor, and with it the match of the lattices)"], "method": {"structure": "Plane-wave PAW r²SCAN in our DFT code, at 0 K, with a smooth cutoff centred on 450 eV and no spin–orbit coupling. The slab has 141 atoms and 83 Å², with vacuum beyond it and a dipole correction. Its crystals share one plane lattice, at which each bulk was relaxed along the normal. Each lead's outer planes keep that bulk's spacing, and the upper ones move as one block. The rest was relaxed with 10 k-points in the plane and 0.2 eV of Gaussian smearing, without spin.", "search": "The learned potentials PET-MAD-XS and PET-MAD proposed forms, in 360 relaxations and short anneals. Those varied each crystal's translation and twin, and the number of each lead's atoms at its face (by whole formula units), which come from or go to its bulk. 2 of 2 independent searches ended within 0.01 J/m² of PET-MAD's lowest. r²SCAN relaxed 7 forms, and the lowest that kept both leads' crystals whole is given, whose start PET-MAD had put 0.03 J/m² over its own. The faces, their terminations and orientation, and the repeat were chosen, and not searched. The interfaces were kept sharp, so mixing and reaction weren't tried.", "resistance": "Landauer transmission at zero bias between two semi-infinite perfect crystals, from plane-wave PAW DFT in our DFT code, in r²SCAN, PBEsol and LAK (the meta-GGA of Lebeda, Aschebrock and Kümmel), all on one structure. The junction's potential comes from a slab of 266 atoms, with about 15 Å or more of each crystal, k-points that span 38 Å or more, a Gaussian smearing of 0.1 eV and no search for lower electronic states. Each crystal's potential comes from a bulk run of its own. The plane waves fade out smoothly around 450 eV in r²SCAN, 360 eV in PBEsol and 570 eV in LAK. The conductance per area, G, is averaged over the electrons' energies at 300 K, with the atoms at rest, and is summed over 52 inequivalent k-points in r²SCAN, on a fixed mesh of 10×10. With G₁ and G₂ the perfect crystals' ballistic conductances, the specific resistance is 1/G − (1/G₁ + 1/G₂)/2, a formula that takes the arriving electrons' directions to be randomised. 1 fΩ m² is 10⁻¹⁵ Ω m².", "adhesion": "The work of adhesion parts two materials. A bare lead is left with a perfect, pure face, for which any atoms come from or go to its bulk. Each half keeps the stack's plane lattice, and was shaken and relaxed by r²SCAN, with no search for reconstructions. The energies are single points with 24 k-points and 0.15 eV of smearing, extrapolated to none, each with a search for lower electronic states, which tries other magnetic orders in r²SCAN only. PBEsol and RPBE use r²SCAN's structures, scaled evenly to their own mean volume of the two leads."}, "checks_and_errors": {"resistance": "This method missed its lab check. On sharp joins of 27 pairs of elemental metals, the main method differed from the resistances measured in cold, mostly sputtered multilayers by a factor of 1.8 on average, with 16 too high, and several off by over threefold. A magnet counted by a quarter of the sum of its two spins' resistances. Without the 4 pairs that mix most in those samples the mean factor was 1.6. Where two pairs' measurements differ by over 75%, it ordered them rightly 83% of the time. Through a layer of h-BN it was many orders of magnitude under the one measurement, whose transferred sheet may not have been in clean contact. We found no usable measurement for a conducting liner, a residue or a compound's join. As a second code, SIESTA with TBtrans repeated 88 of our smaller junctions in PBEsol, on the same structures and by the same formula. Of those, 53 had a liner or residue, and 81 were drawn at random. It gave no result on 2 more. It hadn't finished 2 more. Our DFT code's whole resistance differed from SIESTA's by a median 1.9%, and by at most 17%.", "adhesion": "Works of adhesion missed our lab check, on 12 similar pairs, nearly all with Cu. Clean cells at 0 K differed from the measurements, most of which were made hot, by 99% of their size on average (10 too high).", "our_tests_of_these_stacks": "In 12 stacks, longer leads with refined k-points moved the resistance by under 4%, but by 9% through graphene. In eight, denser k-points moved the work by under 1%. Relaxing 4 Å more of each lead moved the work by up to 3%, and the resistance by up to 4% in six joins and by 5, 9 and 21% through three crystalline films. In 12 joins drawn at random, a search of twice the effort from another seed found a form over 0.01 J/m² lower once, by 0.02 J/m². Another orientation can change both values far more. ", "limits": "A real join is often rough, mixed or contaminated. A small repeat has no widely spaced misfit dislocations, and fixes the crystals' orientation and strain."}, "layers_in_r²SCAN": {"lower Cu": {"crystal": "fcc", "surface_cells": 13, "principal_strains_in_the_plane_percent": [0.1, 0.1], "strain_along_the_normal_percent": -0.2}, "upper Al3Sc": {"crystal": "L12", "surface_cells": 5, "principal_strains_in_the_plane_percent": [-0.1, -0.1], "strain_along_the_normal_percent": 0.0, "least_angle_between_its_closest_rows_and_those_of_the_crystal_below_deg": 15}, "atoms_added_to_the_lower_and_the_upper_lead's_perfect_face": [0, 0]}, "resistance": {"by_method": {"r²SCAN": {"specific_resistance_fOhm_m2": 1.73, "conductance_per_fOhm_m2": 0.3279, "perfect_crystal's_ballistic_conductance_per_fOhm_m2": {"lower Cu": 1.1, "upper Al3Sc": 0.577}, "percent_of_channels_reflected": {"lower Cu": 70.2, "upper Al3Sc": 43.2}, "percent_that_must_reflect_for_want_of_a_channel_at_the_same_wavevector_of_this_cell": {"lower Cu": 48.0, "upper Al3Sc": 0.0}, "change_in_the_resistance_on_every_other_k_point_percent": -0.8}, "PBEsol": {"specific_resistance_fOhm_m2": 1.69, "conductance_per_fOhm_m2": 0.3324, "perfect_crystal's_ballistic_conductance_per_fOhm_m2": {"lower Cu": 1.11, "upper Al3Sc": 0.58}, "percent_of_channels_reflected": {"lower Cu": 69.9, "upper Al3Sc": 42.7}, "percent_that_must_reflect_for_want_of_a_channel_at_the_same_wavevector_of_this_cell": {"lower Cu": 48.0, "upper Al3Sc": 0.0}, "change_in_the_resistance_on_every_other_k_point_percent": -0.4}, "LAK": {"specific_resistance_fOhm_m2": 1.76, "conductance_per_fOhm_m2": 0.3245, "perfect_crystal's_ballistic_conductance_per_fOhm_m2": {"lower Cu": 1.1, "upper Al3Sc": 0.575}, "percent_of_channels_reflected": {"lower Cu": 70.5, "upper Al3Sc": 43.6}, "percent_that_must_reflect_for_want_of_a_channel_at_the_same_wavevector_of_this_cell": {"lower Cu": 48.0, "upper Al3Sc": 0.0}, "change_in_the_resistance_on_every_other_k_point_percent": -0.9}}, "range_across_methods_as_percent_of_their_mean": 3.6, "what_it_adds_to_a_via_of_10_by_10_nm_in_r²SCAN_ohm": 17.3, "specific_resistance_if_the_join_scattered_every_electron_at_random_from_r²SCAN's_leads_fOhm_m2": 1.32}, "adhesion": {"lower Cu | upper Al3Sc": {"work_of_adhesion_J_m2": {"r²SCAN": 2.78, "PBEsol": 2.91, "RPBE": 2.19}, "work_functions_of_the_parted_faces_in_r²SCAN_eV": {"lower half": 4.52, "upper half": 4.39}}}, "other_low_forms": [{"r²SCAN_energy_over_the_given_form_J_m2": 0.006, "r²SCAN_specific_resistance_fOhm_m2": 1.54}], "bonds_and_charges_in_r²SCAN": {"lower Cu | upper Al3Sc": {"spacing_of_the_two_first_layers_A": 1.97, "their_ranges_of_heights_A": [0.64, 0.09], "pairs_of_the_two_materials": {"Cu-Al": {"shortest_A": 2.34, "within_3.04_A": {"per_nm2": 39.6, "mean_A": 2.61}}, "Cu-Sc": {"shortest_A": 3.83}}, "atoms_at_the_interface": {"lower Cu": {"Cu": {"atoms": 13, "mean_bader_charge_e": -0.46}}, "upper Al3Sc": {"Al": {"atoms": 10, "mean_bader_charge_e": 0.38}}}}, "the leads' deeper relaxed planes": {"lower Cu": {"Cu": {"atoms": 39, "mean_bader_charge_e": 0.0}}, "upper Al3Sc": {"Sc": {"atoms": 5, "mean_bader_charge_e": 1.28}, "Al": {"atoms": 15, "mean_bader_charge_e": -0.43}}}, "net_bader_charge_e_per_nm2": {"lower Cu": -7.3, "upper Al3Sc": 7.3}}, "structure": {"about": "The relaxed slab. Its first 39 atoms and its next 20 are perfect crystal, which the lower and the upper lead continue.", "cell_A": [[9.127, 0.0, 0.0], [0.0, 9.127, 0.0], [0.0, 0.0, 35.0]], "atoms_A": [["Cu", 1.755, 8.776, 10.069], ["Cu", 3.159, 6.67, 10.069], ["Cu", 4.564, 4.564, 10.069], ["Cu", 5.968, 2.457, 10.069], ["Cu", 7.372, 0.351, 10.069], ["Cu", 8.776, 7.372, 10.069], ["Cu", 1.053, 5.266, 10.069], ["Cu", 2.457, 3.159, 10.069], ["Cu", 3.861, 1.053, 10.069], ["Cu", 5.266, 8.074, 10.069], ["Cu", 6.67, 5.968, 10.069], ["Cu", 8.074, 3.861, 10.069], ["Cu", 0.351, 1.755, 10.069], ["Cu", 2.106, 1.404, 8.285], ["Cu", 3.51, 8.425, 8.285], ["Cu", 4.915, 6.319, 8.285], ["Cu", 6.319, 4.212, 8.285], ["Cu", 7.723, 2.106, 8.285], ["Cu", 0.0, 0.0, 8.285], ["Cu", 1.404, 7.021, 8.285], ["Cu", 2.808, 4.915, 8.285], ["Cu", 4.212, 2.808, 8.285], ["Cu", 5.617, 0.702, 8.285], ["Cu", 7.021, 7.723, 8.285], ["Cu", 8.425, 5.617, 8.285], ["Cu", 0.702, 3.51, 8.285], ["Cu", 2.457, 3.159, 6.5], ["Cu", 3.861, 1.053, 6.5], ["Cu", 5.266, 8.074, 6.5], ["Cu", 6.67, 5.968, 6.5], ["Cu", 8.074, 3.861, 6.5], ["Cu", 0.351, 1.755, 6.5], ["Cu", 1.755, 8.776, 6.5], ["Cu", 3.159, 6.67, 6.5], ["Cu", 4.564, 4.564, 6.5], ["Cu", 5.968, 2.457, 6.5], ["Cu", 7.372, 0.351, 6.5], ["Cu", 8.776, 7.372, 6.5], ["Cu", 1.053, 5.266, 6.5], ["Sc", 3.025, 3.279, 25.445], ["Sc", 8.501, 5.105, 25.445], ["Sc", 4.85, 6.93, 25.445], ["Sc", 1.2, 8.755, 25.445], ["Sc", 6.676, 1.454, 25.445], ["Al", 2.112, 6.017, 25.445], ["Al", 7.589, 7.843, 25.445], ["Al", 3.938, 0.541, 25.445], ["Al", 0.287, 2.367, 25.445], ["Al", 5.763, 4.192, 25.445], ["Al", 1.2, 4.192, 27.489], ["Al", 6.676, 6.017, 27.489], ["Al", 3.025, 7.843, 27.489], ["Al", 8.501, 0.541, 27.489], ["Al", 4.85, 2.367, 27.489], ["Al", 3.938, 5.105, 27.489], ["Al", 0.287, 6.93, 27.489], ["Al", 5.763, 8.755, 27.489], ["Al", 2.112, 1.454, 27.489], ["Al", 7.589, 3.279, 27.489], ["Cu", 0.301, 1.929, 17.395], ["Cu", 1.535, 8.714, 17.528], ["Cu", 3.139, 6.587, 17.18], ["Cu", 4.734, 4.559, 17.166], ["Cu", 6.055, 2.474, 17.187], ["Cu", 7.31, 0.333, 17.174], ["Cu", 8.594, 7.369, 17.168], ["Cu", 1.061, 5.364, 17.166], ["Cu", 2.653, 3.253, 17.507], ["Cu", 3.927, 0.898, 17.408], ["Cu", 5.263, 7.9, 17.227], ["Cu", 6.672, 5.952, 16.886], ["Cu", 8.096, 4.011, 17.173], ["Cu", 0.756, 3.514, 15.476], ["Cu", 2.109, 1.403, 15.626], ["Cu", 3.469, 8.425, 15.497], ["Cu", 4.864, 6.319, 15.325], ["Cu", 6.338, 4.163, 15.303], ["Cu", 7.757, 2.114, 15.427], ["Cu", 0.02, 0.047, 15.487], ["Cu", 1.382, 7.078, 15.432], ["Cu", 2.832, 4.87, 15.429], ["Cu", 4.196, 2.76, 15.492], ["Cu", 5.588, 0.689, 15.441], ["Cu", 6.998, 7.765, 15.309], ["Cu", 8.476, 5.622, 15.31], ["Cu", 1.093, 5.257, 13.631], ["Cu", 2.459, 3.126, 13.667], ["Cu", 3.83, 1.049, 13.686], ["Cu", 5.23, 8.1, 13.616], ["Cu", 6.668, 5.968, 13.601], ["Cu", 8.111, 3.836, 13.612], ["Cu", 0.387, 1.758, 13.681], ["Cu", 1.762, 8.81, 13.669], ["Cu", 3.124, 6.685, 13.636], ["Cu", 4.545, 4.532, 13.625], ["Cu", 5.95, 2.423, 13.631], ["Cu", 7.388, 0.38, 13.632], ["Cu", 8.795, 7.407, 13.623], ["Cu", 1.404, 7.031, 11.852], ["Cu", 2.811, 4.906, 11.852], ["Cu", 4.202, 2.795, 11.859], ["Cu", 5.609, 0.704, 11.855], ["Cu", 7.02, 7.734, 11.854], ["Cu", 8.437, 5.618, 11.864], ["Cu", 0.717, 3.501, 11.853], ["Cu", 2.108, 1.404, 11.855], ["Cu", 3.498, 8.434, 11.853], ["Cu", 4.903, 6.32, 11.863], ["Cu", 6.319, 4.201, 11.855], ["Cu", 7.73, 2.103, 11.855], ["Cu", 0.012, 0.013, 11.858], ["Al", 0.947, 3.996, 19.172], ["Al", 6.696, 6.064, 19.222], ["Al", 3.279, 8.009, 19.165], ["Al", 8.625, 0.377, 19.231], ["Al", 4.705, 2.529, 19.215], ["Al", 3.698, 5.197, 19.246], ["Al", 0.549, 6.816, 19.24], ["Al", 5.857, 9.032, 19.244], ["Al", 2.11, 1.436, 19.191], ["Al", 7.479, 3.037, 19.258], ["Sc", 2.959, 3.29, 21.349], ["Sc", 8.486, 5.066, 21.327], ["Sc", 4.871, 6.976, 21.328], ["Sc", 1.267, 8.736, 21.349], ["Sc", 6.672, 1.457, 21.417], ["Al", 2.116, 6.014, 21.361], ["Al", 7.632, 7.838, 21.272], ["Al", 3.96, 0.592, 21.282], ["Al", 0.262, 2.312, 21.289], ["Al", 5.721, 4.207, 21.254], ["Al", 1.189, 4.195, 23.391], ["Al", 6.676, 6.017, 23.375], ["Al", 3.037, 7.839, 23.391], ["Al", 8.517, 0.527, 23.396], ["Al", 4.835, 2.383, 23.395], ["Al", 3.948, 5.106, 23.385], ["Al", 0.278, 6.929, 23.386], ["Al", 5.771, 8.753, 23.395], ["Al", 2.112, 1.452, 23.394], ["Al", 7.582, 3.284, 23.394]]}, "run_times": ["r²SCAN relaxation of a bulk crystal, in our DFT code (1 atoms): 7 s on 8 vCPUs (AMD EPYC).", "r²SCAN relaxation of a bulk crystal, in our DFT code (4 atoms): 9 s on 16 vCPUs (AMD EPYC).", "r²SCAN relaxation of the bulk crystals on their common plane lattice, in our DFT code (1 atoms): 21 s on 16 vCPUs (AMD EPYC).", "search for the stack's forms with the learned potentials PET-MAD-XS and PET-MAD, 2 runs (141 atoms): 761 to 1,184 s each on 16 vCPUs (AMD EPYC).", "r²SCAN relaxation of the stack, in our DFT code, 7 runs (138 to 141 atoms): 18 to 23 s each on one H200.", "r²SCAN single point of a strained bulk crystal, in our DFT code (1 atoms): 19 s on 16 vCPUs (AMD EPYC).", "r²SCAN single point, in our DFT code, 4 runs (50 to 141 atoms): 14 to 54 s each on one H200.", "r²SCAN relaxation of one of the parted halves, in our DFT code, 2 runs (50 to 91 atoms): 9 to 11 s each on one H200.", "PBEsol relaxation of a bulk crystal, in our DFT code (1 atoms): 6 s on 8 vCPUs (AMD EPYC).", "PBEsol relaxation of a bulk crystal, in our DFT code (4 atoms): 9 s on 16 vCPUs (AMD EPYC).", "PBEsol single point, in our DFT code, 3 runs (50 to 141 atoms): 10 to 30 s each on one H200.", "RPBE relaxation of a bulk crystal, in our DFT code (1 atoms): 10 s on 8 vCPUs (AMD EPYC).", "RPBE relaxation of a bulk crystal, in our DFT code (4 atoms): 7 s on 16 vCPUs (AMD EPYC).", "RPBE single point, in our DFT code, 3 runs (50 to 141 atoms): 10 to 32 s each on one H200.", "r²SCAN transmission in our DFT code, 2 runs (266 atoms): 95 to 96 s each on one H200.", "PBEsol transmission in our DFT code (266 atoms): 77 s on one H200.", "LAK transmission in our DFT code (266 atoms): 166 s on one H200."]}